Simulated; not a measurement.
{"step": "CH2C(O)CHCCH* → CH2CCHCCH* + O*", "covered_by": "Al*, 12 in the cell, or 11.7 a nm²", "face": "IrAl(110)", "about": "Part of a network of reactions for the thermal atomic layer deposition of IrAl on itself. The slab was cut from the crystal at rev-vdW-DF2's lattice (a = 3.006 Å), and is 6.5 Å thick, with its lowest 50% of atoms held and Al and Ir outermost. In rev-vdW-DF2 it had the lowest surface energy, by only 1 to 3%, of 8 endings of 5 low-index faces that aren't polar, each in its smallest cell, at chemical potentials midway between those of the film's equilibria with its two neighbouring solids. In rev-vdW-DF2's tests of this slab with Cl, CO and an adatom, a finer k-mesh than the energies' moved an energy of adsorption by up to 0.04 eV (2.2%), a wider cell (where the site was the same) by 0.02 eV (1.0%), and more held layers by 0.08 eV (4.1%), where the percentages are of those energies' mean size.", "method": "Plane-wave PAW DFT in our DFT code. rev-vdW-DF2 made the structures and vibrations, from starts that learned potentials proposed, and r²SCAN+rVV10, optB88-vdW and RPBE are single points on those structures. optB88-vdW is close kin to rev-vdW-DF2, so their agreement shows little. RPBE has no dispersion, so it binds large fragments too weakly, to the slab and to each other. A star marks what is adsorbed. Energies are electronic, with no zero-point energy unless they say so. PET-MAD ran with D3 dispersion. The slab is Al32Ir32, with its lowest 32 atoms held, in a cell of 1.02 nm² by 27.5 Å, with a dipole correction. Its k-mesh is 2×2 shifted for structures and 3×3 for energies, which are extrapolated from a Gaussian smearing of 0.2 eV. Each energy had a search for lower electronic states. rev-vdW-DF2's also tested for a magnet, and the other methods have spin only where it found one. In a bond or a structure the slab's atoms are marked (s) and the layer's (l), and z is from the slab's highest atom under the layer alone. Atoms count as bonded within 1.22 times the sum of their covalent radii plus 0.1 Å, and hollows of different stacking aren't told apart. Wavenumbers are with the slab held still, so by the reduced mass the stretch of a bond to one of its atoms is too low, by up to about half where that atom is much the lighter. The layer is held still too, so the stretch of a heavy atom's bond to one of its light atoms can be several times too low. The layer serves as the surface. Its atoms stay near their places in the lowest arrangement found in which all touch the slab, and none of the slab's moves by over about 1.8 Å. Each energy is taken against that layer alone. Whatever the equation names is added to the whole layer. Whether such a layer would form, or last at a process's temperature, isn't tested here. Each reactant and product is at its lowest found, in a cell of its own with the whole layer.", "the_layer_alone_in_rev-vdW-DF2": {"copies_by_their_bonds": {"Al to 2 Al and 2 Ir": 8, "Al to 2 Al": 4}, "contacts_of_bonding_length_between_copies": {"Al–Al": 24}}, "search": "The learned potential PET-MAD began 18 scans and 40 guesses with the bonds half made, and refined the lowest. DFT tried 3 of its lowest paths, and a lower one may exist. Moves between sites are taken to be faster than the step.", "known_errors": ["Against 15 barriers of small molecules on Ru, Rh, Ir and NiAl, derived from measurements (three are those of functionals that match molecular beams, one of them RPBE), the mean absolute error was 0.41 eV (46% of the mean size) in rev-vdW-DF2, 0.50 (55%) in r²SCAN+rVV10, 0.35 (39%) in optB88-vdW and 0.16 (18%) in RPBE. On average rev-vdW-DF2 put the 7 from the gas 0.56 eV (77%) too low, the 5 splittings on the surface 0.29 eV (31%) too low and the 3 recombinations 0.28 eV (22%) too high. In rev-vdW-DF2, 29 differences between them of over 0.2 eV (0.87 on average) were 58% off, and 86% had the right sign. So rev-vdW-DF2 missed our pass mark (0.2 eV and 25%, with differences under 50% off and 85% right in sign). RPBE met it. Trends between faces are barely tested. No measured case had a halogen, a precursor or a large ligand, or was on Mo or a silicide.", "That check is of clean faces. Among spectators only two values were checked, water's binding among O on Ru and CO's barrier to burning among O on Rh (with 0.44 of a layer, against the measured 0.5), and the mean absolute error was 0.18 eV (20% of the mean size) in rev-vdW-DF2, 0.33 (37%) in r²SCAN+rVV10, 0.18 (21%) in optB88-vdW and 0.27 (30%) in RPBE. These are too few for a pass.", "A lower arrangement may exist. A fragment that is no step's reactant has seldom had such a start.", "Of 161 random states and tops on covered faces, a search twice as long from another seed found one lower by over 0.1 eV for 29 (18%), by 1.12 eV at most, and only a higher one for 25. It found one for 1 of the 2 that had none.", "In 14 random cases with no spin in the narrower cells, VASP's r²SCAN+rVV10 gave the saddles' heights over their two ends within 0.008 eV of this program's on average (1.0% of their mean size), and 0.04 eV at worst."], "outcome": "The top is a saddle that was converged on DFT's forces, with a negative curvature along its mode. DFT relaxations from its two sides gave the structures before and after it. Those could stop at 0.05 eV/Å, so either may be a shelf and no true minimum.", "top_above_the_reactants_eV": {"covered": {"rev-vdW-DF2": 1.29, "r²SCAN+rVV10": 1.45, "optB88-vdW": 1.22, "RPBE": 1.33, "range": "0.23 eV, 17% of their mean size (0.23 eV without RPBE)"}, "clean": {"rev-vdW-DF2": 1.38, "r²SCAN+rVV10": 1.48, "optB88-vdW": 1.43, "RPBE": 1.47}}, "top_above_the_products_eV": {"covered": {"rev-vdW-DF2": 2.11, "r²SCAN+rVV10": 2.22, "optB88-vdW": 2.19, "RPBE": 1.89, "range": "0.33 eV, 16% of their mean size (0.11 eV without RPBE)"}, "clean": {"rev-vdW-DF2": 1.1, "r²SCAN+rVV10": 1.15, "optB88-vdW": 1.21, "RPBE": 1.03}}, "reaction_energy_eV": {"covered": {"rev-vdW-DF2": -0.82, "r²SCAN+rVV10": -0.76, "optB88-vdW": -0.97, "RPBE": -0.57, "range": "0.40 eV, 51% of their mean size (0.21 eV without RPBE)", "signs": "agree"}, "clean": {"rev-vdW-DF2": 0.29, "r²SCAN+rVV10": 0.34, "optB88-vdW": 0.21, "RPBE": 0.44}}, "rise_of_the_top_from_the_clean_face_eV": {"rev-vdW-DF2": -0.91, "r²SCAN+rVV10": -0.68, "optB88-vdW": -1.43, "RPBE": -1.13, "range": "0.75 eV, 72% of their mean size (0.75 eV without RPBE)", "signs": "agree"}, "rates": {"about": "By transition-state theory, at kT/h over the highest in free energy of the top and the two sides, with no tunnelling, diffusion or count of equivalent paths. Where two fragments meet, a constant is per site, and is to be multiplied by both coverages. The adsorbate's atoms vibrate harmonically on a rigid slab, with imaginary modes and those under 50 cm⁻¹ raised to that, which understates the entropy of what is loosely bound. They leave out the layer's own vibrations and the entropy of its arrangements.", "°C": [200, 300, 400], "forward": {"rev-vdW-DF2_zero_point_change_to_the_top_eV": -0.09, "rev-vdW-DF2_prefactor_over_the_top_at_300_°C_per_s": "4.8e+13", "log10_rate_constant_per_s": {"rev-vdW-DF2": [0.8, 3.1, 4.8], "r²SCAN+rVV10": [-1.0, 1.7, 3.6], "optB88-vdW": [1.5, 3.7, 5.3], "RPBE": [0.4, 2.8, 4.5], "range": [2.5, 2.0, 1.7], "range_without_RPBE": [2.5, 2.0, 1.7]}}, "backward": {"rev-vdW-DF2_zero_point_change_to_the_top_eV": -0.04, "rev-vdW-DF2_prefactor_over_the_top_at_300_°C_per_s": "4.4e+13", "log10_rate_constant_per_s": {"rev-vdW-DF2": [-8.5, -4.6, -1.8], "r²SCAN+rVV10": [-9.6, -5.5, -2.6], "optB88-vdW": [-9.4, -5.3, -2.4], "RPBE": [-6.2, -2.7, -0.2], "range": [3.4, 2.8, 2.4], "range_without_RPBE": [1.1, 0.9, 0.8]}}}, "in_rev-vdW-DF2": {"apart": {"CH2C(O)CHCCH*": "C to 2 Al (×2); C to 1 Al (×2); O to 2 Al", "CH2CCHCCH*": "C to 2 Al; C to 1 Al (×3)", "O*": "O to 3 Al"}, "along_the_path": {"before": {"eV_against_the_top_on_the_structures_mesh": -1.26, "parting_C6–O10_Å": 1.4, "bonded": "C to 2 Al (×2); C to 1 Al (×2); O to 2 Al"}, "top": {"eV_against_the_top_on_the_structures_mesh": 0.0, "parting_C6–O10_Å": 1.97, "bonded": "C to 2 Al; C to 1 Al; O to 2 Al"}, "after": {"eV_against_the_top_on_the_structures_mesh": -1.01, "parting_C6–O10_Å": 3.17, "bonded": "C to 2 Al; C to 1 Al; O to 3 Al"}}, "at_the_top": {"bonds_to_the_slab_Å": {"C1–Al(l)": [2.02, 2.06], "C3–Al(l)": [2.02], "O10–Al(l)": [1.79, 1.82]}, "own_bonds_Å": {"C1–C3": 1.43, "C3–C4": 1.41, "C4–C6": 1.38, "C6–C7": 1.32}, "bader_charge_e": -3.28, "bader_charges_e": {"C1": -1.19, "C3": -0.63, "C4": -0.0, "C6": -0.12, "C7": 0.02, "O10": -1.51}, "work_function_eV": {"the_layer_alone": 4.43, "with_it": 4.04}, "wavenumbers_cm-1": "442i 70 129 143 235 253 329 379 411 443 457 517 562 600 614 747 768 830 925 1030 1119 1169 1231 1327 1377 1736 2886 2976 3040 3123", "structure_Å": "C1 0.00 0.00 3.53; H2 0.39 -0.25 4.54; C3 -1.32 0.56 3.52; C4 -2.00 0.89 4.72; H5 -1.50 0.83 5.69; C6 -3.28 1.42 4.74; C7 -4.47 1.47 5.31; H8 -4.77 0.65 5.97; H9 -5.18 2.27 5.14; O10 -3.44 2.45 3.08; Al(l) 0.86 1.71 2.78; Al(l) 0.92 -1.07 2.08; Al(l) -2.40 1.38 2.03; Al(l) -2.86 4.13 2.90"}}, "doubts": ["Some of these results are doubtful; see the notes after them."], "notes_on_the_results": {"doubts": ["CH2C(O)CHCCH* moves an atom of the slab or the layer by 1.1 Å, so it doesn't simply lie on the face as that was cut.", "CH2CCHCCH* moves an atom of the slab or the layer by 1.1 Å, so it doesn't simply lie on the face as that was cut.", "In rev-vdW-DF2 1 of 4 starts of CH2CCHCCH* didn't stay as they were. The lowest of those moved an atom of the surface by 2.1 Å, 0.45 eV below the given state, which may be short-lived."]}, "run_times": ["a search for a fragment's layers with the learned potential PET-MAD (84 atoms): 885 s on 16 vCPUs (AMD EPYC).", "anneals by molecular dynamics, and relaxations with a learned potential, and not DFT (76 atoms): 99 s on one shared H100.", "relaxations with a learned potential, and not DFT (76 atoms): 1 s on one shared H100.", "rev-vdW-DF2 relaxation of a slab in our DFT code, 5 runs (76 atoms): 52 to 105 s each on 16 vCPUs (AMD EPYC, Intel Xeon).", "rev-vdW-DF2 single point on a slab in our DFT code, with a search for lower electronic states, 4 runs (76 to 86 atoms): 68 to 302 s each on 16 vCPUs (AMD EPYC, Intel Xeon).", "a search for a fragment's poses with the learned potential PET-MAD (86 atoms): 1,347 s on 16 vCPUs (Intel Xeon).", "a search for a step's saddles with the learned potential PET-MAD (86 atoms): 1,136 s on 16 vCPUs (AMD EPYC).", "rev-vdW-DF2 search for a saddle and its ends in our DFT code, with the learned potential PET-MAD choosing the steps (86 atoms): 1,473 s on 16 vCPUs (Intel Xeon).", "r²SCAN+rVV10 single point on a slab in our DFT code, with a search for lower electronic states, 2 runs (76 to 86 atoms): 200 to 238 s each on 16 vCPUs (Intel Xeon).", "optB88-vdW single point on a slab in our DFT code, with a search for lower electronic states, 2 runs (76 to 86 atoms): 41 to 63 s each on 16 vCPUs (AMD EPYC, Intel Xeon).", "RPBE single point on a slab in our DFT code, with a search for lower electronic states, 2 runs (76 to 86 atoms): 28 to 32 s each on 16 vCPUs (AMD EPYC).", "rev-vdW-DF2 force constants of an adsorbate by finite differences in our DFT code, 2 runs (86 atoms): 375 to 552 s each on 16 vCPUs (AMD EPYC, Intel Xeon)."]}